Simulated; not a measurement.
{"formula": "Hg2AsBr", "space_group": "Pmma", "property": "electric field gradients and quadrupole couplings", "method": {"name": "r²SCAN+rVV10", "program": "dft", "known_error": "These runs use's own PAW data, which differ from the ground state's."}, "notes": ["The gradients are for atoms at rest. Vzz is the tensor's principal value of largest size. A coupling is the size of eQVzz/h, for the isotope's tabulated quadrupole moment Q (Stone, IAEA, INDC(NDS)-0833, 2021). A site's number counts its element's sites in the structure's order.", "Spin–orbit coupling is left out, which can move the gradients at and beside Hg. In our tests it moved some heavy elements' by next to nothing, and Bi's in Bi₂Se₃ by over half.", "The remaining notes are on the crystal's structure and ground state.", "Without spin–orbit coupling, a narrow gap in r²SCAN+rVV10 of a compound of Sb, Te, Hg or Tl can be too wide as well as too narrow."], "caution": "Some of these results are doubtful; see the notes after them.", "values": {"sites": {"Hg1": {"Vzz_1e21_V_per_m2": -70.1, "asymmetry": 0.07, "Vzz_axis": "towards a neighbouring As", "isotope": "201Hg", "quadrupole_coupling_size_MHz": 656, "highest_NQR_line_MHz": 328}, "Hg2": {"Vzz_1e21_V_per_m2": 50.4, "asymmetry": 0.93, "Vzz_axis": "along a", "isotope": "201Hg", "quadrupole_coupling_size_MHz": 471, "highest_NQR_line_MHz": 268}, "As": {"Vzz_1e21_V_per_m2": 5.15, "asymmetry": 0.44, "isotope": "75As", "quadrupole_coupling_size_MHz": 38.7, "highest_NQR_line_MHz": 20.0}, "Br": {"Vzz_1e21_V_per_m2": 18.3, "asymmetry": 0.3, "isotope": "79Br", "quadrupole_coupling_size_MHz": 137, "highest_NQR_line_MHz": 69.4}}}, "structure": {"cell": {"a": 7.231, "b": 4.727, "c": 6.988}, "sites": [["Hg", "2a", 0, 0, 0], ["Hg", "2f", 0.25, 0.5, 0.3814], ["As", "2e", 0.25, 0, 0.2486], ["Br", "2f", 0.25, 0.5, 0.7755]], "relaxed_in": "r²SCAN+rVV10", "starting_structure": "a calculated one from the Alexandria database"}, "ground_state": {"method": "r²SCAN+rVV10", "program": "dft", "energy_above_hull_meV_per_atom": 26, "magnetic_order": "none"}, "notes_on_the_results": {"notes": ["We haven't compared a gradient at Hg1 and Hg2 with measurement, so the known error doesn't cover it.", "Where the asymmetry is near 1, Vzz's sign and axis say little."]}, "run_times": {"this_property": ["r²SCAN+rVV10 single point with electric field gradients (8 atoms, 160 k-points): 24 s on 4 vCPUs (Intel Xeon)."]}}